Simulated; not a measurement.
{"formula": "ScPtCu4", "space_group": "F-43m", "property": "plasma frequency and Fermi velocity", "method": {"name": "r²SCAN", "program": "The DFT code and BoltzTraP2 26.3.1", "known_error": "In our tests on 28 metals, its plasma frequencies missed the measured ones by 13% in the median and were mostly too high, most of all in the magnets Fe and FeSn, at 1.7 and 2.6 times the measured."}, "notes": ["BoltzTraP2 interpolated the bands from 1440 irreducible k-points. The sums over the Fermi surface are at 300 K, without spin–orbit coupling. The plasma frequency is Drude's, unscreened. All electrons are taken to have one mean free path λ, which isn't calculated. Correlations that make electrons heavier are left out."], "structure": {"cell": {"a": 6.838}, "sites": [["Sc", "4a", 0, 0, 0], ["Pt", "4c", 0.25, 0.25, 0.25], ["Cu", "16e", 0.6246, 0.6246, 0.6246]], "relaxed_in": "r²SCAN", "starting_structure": "a calculated one from the Alexandria database"}, "values": {"plasma_frequency_eV": 4.62, "rms_fermi_velocity_1e5_m_per_s": 3.65, "resistivity_times_mean_free_path_1e-16_ohm_m2": 10.6}, "ground_state": {"method": "r²SCAN", "program": "dft", "energy_above_hull_meV_per_atom": 20, "magnetic_order": "none"}, "notes_on_the_results": {"notes": ["On their own k-mesh, these sums have 0.82 states per eV and atom at the Fermi level."]}, "run_times": {"this_property": ["r²SCAN single point with band energies, 7 runs (6 atoms, 8×8×8 k-mesh): from 8 s (bands at 104 k-points) to 20 s (bands at 320 k-points) on 4 vCPUs (AMD EPYC), summing to 1.7 min.", "r²SCAN single point with band energies, 3 runs (6 atoms, 8×8×8 k-mesh): from 13 s (bands at 560 k-points) to 17 s (bands at 720 k-points) on 16 vCPUs (AMD EPYC), summing to 45 s.", "BoltzTraP2, band interpolation and Boltzmann transport, 5 runs (6 atoms, 4 bands): from 6 s (45 irreducible k-points) to 28 s (1,440 irreducible k-points) on 4 vCPUs (AMD EPYC), summing to 58 s.", "Together these used 23 vCPU-minutes."]}}